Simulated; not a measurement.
{"formula": "K2CuGa3Se6", "space_group": "C2/c", "property": "the gap and the moments in a hybrid functional", "method": {"name": "a hybrid functional, starting from the crystal as relaxed in r²SCAN+rVV10", "program": "dft", "settings": {"hybrid": "r2SCAN0"}, "run_in": "r²SCAN0", "as_run": ["The DFT code calculated the crystal as relaxed in r²SCAN+rVV10, with no atom moved, in r²SCAN0, which has 25% exact exchange at every range, with the rest of exchange and correlation from r²SCAN."], "in_general": "Bands and any moments are made self-consistent in the hybrid from the ground state's magnetic order, with atoms held and without spin–orbit coupling. The less a crystal screens, the more exact exchange it needs. In our tests against 125 nonmagnetic solids' measured gaps, HSE06 was mostly nearer where PBE0 gave under 5 eV, which averaged 0.5 too wide. PBE0 was nearer above. Beyond 6.5 eV both fell short. The DFT code gives the levels and the moments, and our own scripts find the band edges among them."}, "notes": ["The DFT code calculated the crystal as relaxed in r²SCAN+rVV10, with no atom moved, in r²SCAN0, which has 25% exact exchange at every range, with the rest of exchange and correlation from r²SCAN."], "values": {"band_gap_by_r²SCAN0_in_eV": 3.33}, "structure": {"cell": {"a": 10.986, "b": 11.01, "c": 20.649, "beta": 97.7}, "sites": [["K", "8f", 0.0861, 0.1924, 0.0811], ["K", "8f", 0.1706, 0.4331, 0.4187], ["Cu", "8f", 0.2505, 0.3129, 0.2501], ["Ga", "4e", 0, 0.0576, 0.25], ["Ga", "4e", 0, 0.5679, 0.25], ["Ga", "8f", 0.0336, 0.1874, 0.8817], ["Ga", "8f", 0.2173, 0.437, 0.6192], ["Se", "8f", 0.0867, 0.3003, 0.5484], ["Se", "8f", 0.1008, 0.4336, 0.1814], ["Se", "8f", 0.114, 0.0569, 0.6798], ["Se", "8f", 0.1349, 0.1922, 0.3186], ["Se", "8f", 0.1497, 0.3177, 0.82], ["Se", "8f", 0.1887, 0.0741, 0.9518]], "relaxed_in": "r²SCAN+rVV10", "starting_structure": "a measured one from the Crystallography Open Database"}, "notes_on_the_results": {"notes": ["Band gap (r²SCAN0): 3.33 eV, direct, at Γ. r²SCAN+rVV10's own gap is 1.66 eV, and direct."]}, "run_times": {"this_calculation": ["r²SCAN0 single point with band energies (48 atoms, 9 k-points, bands at 1 k-point): 1.7 min on 32 vCPUs (AMD EPYC)."]}}